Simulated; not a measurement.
{"formula": "In2Se5", "space_group": "I4/m", "property": "relaxed structure and formation energy", "method": {"name": "r²SCAN+rVV10", "program": "dft", "known_error": "On compounds with a large volume per atom in our tests, it missed measured formation enthalpies by 0.06 eV per atom and volumes by 1.7% on average. Its competing phases and elements may have used any of our builds. Put on one zero, their energies agreed within 0.13 meV per atom in nine of ten, but about one magnetic run in fifty ended in another state."}, "notes": ["A learned potential took the relaxation's first steps, and DFT finished it. No distortion of lower symmetry was looked for, except any that an order of spins or orbitals brings, so the crystal may be unstable against one.", "The hull is built from a list of measured and predicted phases of these elements, in the same method. Most of those were relaxed by a learned potential and then loosely by DFT, which in a few left the potential's cell as it was.", "A label such as Se1 counts that element's sites, in the structure's order.", "The formation energy is relative to fcc In and trigonal Se.", "The gap in r²SCAN+rVV10 is typically 20 to 30% too narrow, by our tests."], "structure": {"cell": {"a": 7.345, "c": 7.001}, "sites": [["In", "4d", 0, 0.5, 0.25], ["Se", "2a", 0, 0, 0], ["Se", "8h", 0.1874, 0.3115, 0]], "relaxed_in": "r²SCAN+rVV10", "before_relaxation": {"source": "a calculated one from the Open Quantum Materials Database", "space_group": "I4/m", "cell": {"a": 7.551, "c": 7.099}, "sites": [["In", "4d", 0, 0.5, 0.25], ["Se", "2a", 0, 0, 0], ["Se", "8h", 0.1771, 0.308, 0]]}}, "values": {"formation_energy_eV_per_atom": -0.438, "energy_above_hull_meV_per_atom": 43, "cohesive_energy_eV_per_atom": 3.12, "band_gap_eV": 1.57, "gap_is_direct": false, "least_direct_gap_eV": 1.79, "density_g_per_cm3": 5.49, "volume_Å3_per_atom": 26.98, "magnetic_order": "none", "dimensions_of_bonding": 3, "is_polar": false, "nearest_neighbours_Å": {"In–Se": 2.62, "Se–Se": 2.67}, "neighbours": {"In": "4 Se at 2.62 Å [InSe₄ tetrahedron, angles 96 to 116°]", "Se1": "4 Se at 2.67 Å", "Se2": "2 In at 2.62 Å and 1 Se at 2.67 Å"}, "shortest_distances_of_other_pairs_Å": {"In–In": 3.5}, "lowest_mixture_of_other_formulas": [{"formula": "In2Se3", "space_group": "I4_1/amd", "share_of_atoms": 0.714, "formation_energy_eV_per_atom": -0.674, "structure_is_by_analogy": true}, {"formula": "Se", "share_of_atoms": 0.286}], "energy_above_that_mixture_meV_per_atom": 43}, "notes_on_the_results": {"notes": ["Through its 4 Se, In shares edges with 2 In.", "Another structure of this formula, one built by analogy with a form of In₂Te₅, in space group Cc, lies 24 meV per atom below the crystal. That structure has a formation energy of −0.463 eV per atom and 27.7 Å³ per atom, and is listed with 14 atoms in its primitive cell. On its own mesh of k-points, that structure's gap is 1.4 eV in r²SCAN+rVV10.", "No moments survive from a start with parallel spins.", "The band gap is indirect, from a point near k = (0.5, 0.5, 0.24) to a point near k = (0.26, 0.12, 0). The least direct gap lies at a point near k = (0.28, 0.14, 0.01). Here k is in the reciprocal axes of the conventional cell."]}, "run_times": {"relaxation_and_ground_state": ["The learned potential PET-MAD, first guess at the structure, which DFT may not use (7 atoms): 11 s on 4 vCPUs (AMD EPYC).", "r²SCAN+rVV10 single point, 2 runs (7 atoms): 10 s (45 k-points, spin-polarised) and 11 s (192 k-points) on 4 vCPUs (AMD EPYC).", "r²SCAN+rVV10 relaxation (7 atoms, 45 k-points, 7 steps): 16 s on 4 vCPUs (AMD EPYC).", "r²SCAN+rVV10 single point with band energies, 5 runs (7 atoms, 45 k-points): from 8 s to 10 s (both of those: bands at 30 k-points) on 4 vCPUs (AMD EPYC), summing to 46 s.", "Together these used 6.3 vCPU-minutes."]}}